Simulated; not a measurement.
{"material": "amorphous SiO₂/largely crystalline HfO₂ with an oxide layer of 50% In and 50% Nd", "family": "dipole layers between amorphous silica and largely crystalline hafnia", "design": {"dopant": "Nd", "codopant": "In", "share": 50}, "added_cations_1e14_per_cm2": {"In": 3.63, "Nd": 3.63}, "method": "Learned potentials made this structure. NEP89 quenched the two films, and PET-MAD relaxed them, and then, with every mass set to 25 u, melted the middle of the stack at 5000 K, held it at 3200 K for 4.5 ps, cooled it to 1400 K in 9 ps and then to 100 K, and relaxed it. r²SCAN in our DFT code at 500 eV (PAW, Γ point, dipole correction) then relaxed it for up to 12 steps, towards 0.12 eV/Å. Atoms tagged 0 stayed where the potentials put them, and those tagged 2 moved as one body. The undoped stacks' and crystalline oxides' values were calculated beforehand in our DFT code, with the same PAW files. A threshold shift is the vacuum step of a blank, which is the same stack with a layer of HfO₂, less this stack's. The learned potential is poor for open 4f shells, so it melted La in place of Nd, and only the DFT relaxation tells the two apart. There Nd is trivalent, with its 4f electrons held in the core, so their levels are left out of the gap.", "check_against_measurements": "This method missed its check: for six elements, differences between mean shifts were 0.32 V off, where 0.25 was allowed and predicting no change gives 0.44. That supports a large change's direction, and not its size. The other quantities are unchecked. No measured shift was compared for In. No measured shift was compared for Nd.", "limits": "There is no silicon channel, gate metal or fixed charge, and the layer was put at the interface by hand. The potentials have no explicit long-range electrostatics. PET-MAD's energies favour large dipoles more than r²SCAN's do, so it probably exaggerates differences between layers. The slab's free faces can set its gap. The melt's height is fixed by an assumed volume for each oxide, which the added thickness mostly repeats.", "note": "This is one small glass. Its step scatters from glass to glass by 0.6 to 1.2 V, depending on the layer, so only the mean of many is a prediction. A state's shares are as our DFT code divides it among the atoms, and another division would give other shares.", "caution": "Some of these results are doubtful; see the notes after them.", "zero_of_the_shifts": "The blank only adds HfO₂ to HfO₂, which should shift nothing, yet its vacuum step lies 0.26 ± 0.05 V from that of the stack with no layer, for an unknown cause. So the zero of these shifts is unsure by about that much, and those from the blank were mostly more negative than the measured ones.", "threshold_shift_of_all_cells_V": {"mean": -0.443, "standard_error": 0.072, "cells": 127, "mean_from_the_stack_with_no_layer": -0.181}, "r2SCAN": {"vacuum_step_hafnia_less_silica_eV": -0.689, "slab_gap_eV": 3.097, "highest_filled_state_shares": {"O": 0.94, "Si": 0.0, "Hf": 0.06, "Nd": 0.0, "In": 0.0}, "lowest_empty_state_shares": {"O": 0.57, "Si": 0.02, "Hf": 0.09, "Nd": 0.04, "In": 0.28}, "threshold_shift_V": -0.986, "largest_force_left_eV_per_angstrom": 0.087, "dopants": {"In": {"effective_coordination_number": 4.6, "oxygen_bond_angstrom": 2.126, "share_of_its_oxygens_on_Si": 0.19, "share_of_its_oxygens_on_Hf": 0.81}, "Nd": {"effective_coordination_number": 4.85, "oxygen_bond_angstrom": 2.382, "share_of_its_oxygens_on_Si": 0.72, "share_of_its_oxygens_on_Hf": 0.22}}, "Si_O_Si_bridges": 41, "oxygens_on_one_Si": 14, "O_O_bonds": 0}, "structure_from_the_learned_potentials": {"cell_angstrom": [10.5, 10.5, 29.0], "elements": "O O O Si O O O Si Si Si O O O O Si O O O O O O O O O O Si Si O O O Si Si O Si O O Si O O O Si Si Si O Si O O Si O O O O O O O O Si O Si O O Si Si O Si O Si Si O Si O O O Hf O O Hf O O Hf O O O Hf O O Hf Hf Hf O O Hf Hf O O O Hf Hf O O O O O O O Hf O Hf Hf Hf O O O O O O O Hf O O Hf O O Hf O Hf O O O Hf Hf O Hf O O O O O O O O Hf Hf O O Nd O O O O O In Nd Nd In O In O O In O O Nd O", "tags": "10011101101011011000001010011010111000100000101001110010001011000011011122122111111212222111221121222212211112121222111122112111111121211222212111111111111111111111", "positions_angstrom": [[10.087, 2.832, 12.618], [8.244, 7.063, 5.017], [1.873, 1.411, 6.836], [2.842, 6.016, 11.405], [1.734, 4.943, 11.977], [2.594, 6.182, 9.845], [1.326, 9.439, 7.105], [7.796, 6.326, 10.822], [9.91, 2.676, 9.505], [7.905, 9.722, 8.312], [9.714, 0.004, 12.233], [9.821, 8.393, 6.295], [9.312, 6.415, 11.326], [7.889, 1.725, 13.108], [4.308, 3.884, 6.225], [2.913, 10.07, 12.108], [5.475, 3.618, 10.259], [9.495, 9.501, 8.642], [7.973, 9.884, 5.101], [5.726, 4.216, 5.502], [7.394, 2.097, 5.369], [3.8, 10.243, 7.33], [5.418, 3.636, 13.055], [7.485, 3.846, 7.418], [7.537, 5.991, 9.246], [7.238, 3.66, 5.805], [0.405, 1.994, 6.585], [0.797, 2.822, 10.282], [7.04, 5.164, 11.732], [1.698, 5.361, 7.572], [6.197, 9.091, 10.914], [2.68, 9.256, 7.953], [3.018, 3.819, 10.159], [3.189, 9.001, 10.993], [8.937, 1.787, 10.478], [7.784, 0.582, 7.431], [1.443, 4.853, 6.041], [3.001, 4.612, 5.531], [4.39, 5.658, 11.727], [8.394, 4.509, 5.027], [8.338, 4.94, 8.276], [3.43, 1.327, 7.226], [1.965, 6.646, 8.511], [0.536, 7.417, 8.568], [9.219, 1.552, 12.109], [4.382, 4.26, 7.829], [9.273, 4.151, 9.317], [0.031, 8.687, 7.698], [7.431, 8.528, 7.274], [2.373, 9.416, 9.597], [4.688, 8.647, 10.48], [6.101, 9.91, 12.278], [0.649, 3.451, 5.948], [0.347, 5.81, 5.238], [6.997, 9.738, 9.637], [4.195, 2.248, 6.138], [9.213, 5.822, 5.553], [9.158, 5.789, 7.18], [5.531, 4.457, 11.686], [9.852, 1.128, 5.705], [9.31, 7.499, 13.714], [1.931, 3.38, 11.292], [8.248, 0.815, 5.877], [3.086, 7.684, 7.892], [8.273, 8.459, 5.858], [10.147, 2.132, 7.981], [10.296, 7.505, 15.028], [4.216, 3.393, 9.212], [3.798, 1.894, 8.698], [7.838, 1.511, 14.743], [2.499, 7.613, 11.779], [7.067, 7.732, 11.285], [9.268, 0.992, 21.708], [5.345, 9.829, 22.408], [7.449, 4.725, 15.015], [4.071, 2.686, 23.606], [5.544, 6.149, 22.096], [7.376, 10.425, 18.025], [7.257, 6.858, 21.075], [1.973, 4.539, 19.831], [7.791, 10.445, 15.142], [2.069, 6.496, 20.503], [0.501, 6.018, 14.969], [2.964, 7.712, 23.352], [2.362, 5.759, 18.166], [1.176, 4.362, 21.913], [5.438, 2.616, 22.066], [7.898, 0.949, 23.244], [0.507, 6.358, 21.896], [7.833, 7.618, 18.313], [5.051, 3.762, 17.104], [2.726, 1.096, 19.58], [2.724, 4.365, 23.215], [3.525, 9.666, 23.801], [9.007, 3.678, 21.387], [5.15, 5.933, 19.907], [0.106, 2.56, 22.173], [10.196, 2.304, 17.085], [6.144, 8.097, 22.897], [6.993, 5.937, 23.593], [3.931, 4.269, 21.57], [6.459, 4.335, 21.689], [7.196, 4.904, 18.544], [8.858, 9.47, 23.206], [1.27, 8.307, 22.443], [7.603, 0.723, 19.815], [4.265, 0.938, 17.964], [1.478, 9.846, 16.475], [8.868, 4.123, 19.341], [8.119, 7.571, 22.767], [1.609, 1.176, 17.885], [9.267, 2.619, 23.725], [3.379, 3.218, 18.972], [1.593, 2.695, 23.778], [1.695, 6.12, 23.657], [1.248, 0.703, 22.237], [6.309, 9.472, 20.4], [6.264, 7.687, 19.491], [1.439, 3.376, 16.573], [2.398, 9.689, 19.844], [10.356, 9.799, 21.644], [3.998, 7.739, 21.694], [9.111, 2.292, 15.405], [5.353, 4.107, 19.059], [6.282, 0.006, 23.983], [3.198, 2.302, 16.801], [9.654, 7.841, 21.332], [1.337, 2.444, 20.315], [9.004, 2.143, 18.856], [2.523, 7.832, 18.949], [5.412, 4.154, 15.119], [9.286, 9.961, 19.805], [8.03, 4.263, 23.091], [0.755, 8.79, 14.839], [6.562, 0.888, 21.679], [3.986, 5.733, 15.379], [6.206, 2.457, 19.844], [6.792, 2.702, 23.574], [9.423, 5.995, 23.103], [3.948, 0.89, 21.73], [4.149, 5.977, 23.615], [9.252, 9.089, 17.958], [2.824, 1.085, 23.376], [5.131, 9.49, 15.311], [0.659, 8.564, 18.201], [9.243, 4.689, 13.47], [2.617, 8.19, 16.788], [4.55, 8.024, 18.413], [6.366, 2.022, 15.329], [9.317, 7.593, 16.314], [3.818, 2.909, 15.02], [2.069, 5.374, 16.174], [0.014, 8.499, 11.945], [4.004, 1.109, 13.448], [5.87, 0.335, 16.689], [9.494, 4.242, 17.382], [7.952, 5.913, 16.785], [6.474, 7.081, 15.802], [0.012, 5.138, 19.791], [4.557, 7.65, 16.278], [10.067, 0.112, 16.831], [2.56, 2.392, 12.337], [7.056, 8.614, 14.1], [2.675, 0.649, 15.566]]}, "structure_after_r2SCAN": {"cell_angstrom": [10.5, 10.5, 29.0], "elements": "O O O Si O O O Si Si Si O O O O Si O O O O O O O O O O Si Si O O O Si Si O Si O O Si O O O Si Si Si O Si O O Si O O O O O O O O Si O Si O O Si Si O Si O Si Si O Si O O O Hf O O Hf O O Hf O O O Hf O O Hf Hf Hf O O Hf Hf O O O Hf Hf O O O O O O O Hf O Hf Hf Hf O O O O O O O Hf O O Hf O O Hf O Hf O O O Hf Hf O Hf O O O O O O O O Hf Hf O O Nd O O O O O In Nd Nd In O In O O In O O Nd O", "tags": "10011101101011011000001010011010111000100000101001110010001011000011011122122111111212222111221121222212211112121222111122112111111121211222212111111111111111111111", "positions_angstrom": [[10.223, 2.927, 12.475], [8.244, 7.063, 5.017], [1.873, 1.411, 6.836], [2.954, 5.916, 11.335], [1.907, 4.862, 12.026], [2.573, 6.031, 9.795], [1.326, 9.439, 7.105], [7.883, 6.434, 10.756], [9.997, 2.732, 9.475], [7.905, 9.722, 8.312], [9.911, 0.103, 12.224], [9.821, 8.393, 6.295], [9.394, 6.548, 11.244], [7.981, 1.786, 12.917], [4.308, 3.884, 6.225], [2.796, 9.902, 12.13], [5.673, 3.666, 10.075], [9.495, 9.501, 8.642], [7.973, 9.884, 5.101], [5.726, 4.216, 5.502], [7.394, 2.097, 5.369], [3.8, 10.243, 7.33], [5.496, 3.592, 12.819], [7.485, 3.846, 7.418], [7.565, 6.057, 9.202], [7.238, 3.66, 5.805], [0.405, 1.994, 6.585], [0.938, 2.975, 10.124], [7.171, 5.215, 11.649], [1.698, 5.361, 7.572], [6.158, 9.122, 10.834], [2.68, 9.256, 7.953], [3.257, 3.741, 10.336], [3.183, 8.926, 10.954], [9.083, 1.785, 10.416], [7.784, 0.582, 7.431], [1.443, 4.853, 6.041], [3.001, 4.612, 5.531], [4.556, 5.714, 11.568], [8.394, 4.509, 5.027], [8.338, 4.94, 8.276], [3.43, 1.327, 7.226], [1.965, 6.646, 8.511], [0.536, 7.417, 8.568], [9.371, 1.615, 12.035], [4.382, 4.26, 7.829], [9.275, 4.174, 9.326], [0.031, 8.687, 7.698], [7.431, 8.528, 7.274], [2.361, 9.412, 9.59], [4.673, 8.646, 10.386], [5.992, 9.976, 12.171], [0.649, 3.451, 5.948], [0.347, 5.81, 5.238], [6.965, 9.795, 9.602], [4.195, 2.248, 6.138], [9.213, 5.822, 5.553], [9.158, 5.789, 7.18], [5.668, 4.48, 11.513], [9.852, 1.128, 5.705], [9.196, 7.518, 13.599], [1.993, 3.314, 11.315], [8.248, 0.815, 5.877], [3.086, 7.684, 7.892], [8.273, 8.459, 5.858], [10.147, 2.132, 7.981], [10.266, 7.422, 14.82], [4.304, 3.374, 9.2], [3.798, 1.894, 8.698], [7.865, 1.464, 14.525], [2.575, 7.507, 11.692], [7.058, 7.791, 11.245], [9.379, 0.983, 21.358], [5.455, 9.82, 22.059], [7.506, 4.666, 14.777], [4.181, 2.677, 23.256], [5.654, 6.14, 21.746], [7.445, 10.467, 17.699], [7.334, 6.894, 20.698], [1.994, 4.54, 19.454], [7.848, 10.379, 14.845], [2.168, 6.475, 20.149], [0.465, 5.953, 14.607], [3.075, 7.703, 23.003], [2.335, 5.755, 17.788], [1.287, 4.353, 21.563], [5.548, 2.607, 21.716], [8.008, 0.94, 22.894], [0.617, 6.35, 21.546], [7.726, 7.697, 17.906], [5.102, 3.787, 16.815], [2.768, 1.063, 19.285], [2.834, 4.356, 22.866], [3.636, 9.658, 23.451], [9.106, 3.652, 21.048], [5.194, 5.937, 19.563], [0.216, 2.551, 21.823], [10.242, 2.271, 16.838], [6.254, 8.089, 22.548], [7.103, 5.928, 23.244], [4.041, 4.26, 21.221], [6.569, 4.326, 21.339], [7.238, 4.904, 18.22], [8.969, 9.462, 22.857], [1.38, 8.298, 22.093], [7.687, 0.753, 19.487], [4.278, 0.909, 17.709], [1.498, 9.842, 16.195], [8.916, 4.14, 19.029], [8.23, 7.562, 22.418], [1.64, 1.126, 17.572], [9.377, 2.61, 23.376], [3.417, 3.213, 18.633], [1.704, 2.686, 23.428], [1.805, 6.112, 23.307], [1.359, 0.694, 21.888], [6.3, 9.498, 20.04], [6.242, 7.716, 19.166], [1.492, 3.33, 16.265], [2.391, 9.67, 19.547], [10.466, 9.79, 21.295], [4.108, 7.73, 21.345], [9.108, 2.239, 15.228], [5.385, 4.106, 18.769], [6.392, -0.003, 23.634], [3.241, 2.296, 16.525], [9.763, 7.838, 20.981], [1.355, 2.449, 19.937], [9.062, 2.137, 18.584], [2.532, 7.81, 18.6], [5.438, 4.158, 14.846], [9.32, 9.932, 19.484], [8.141, 4.254, 22.742], [0.741, 8.698, 14.537], [6.672, 0.879, 21.33], [3.972, 5.701, 15.028], [6.282, 2.461, 19.506], [6.902, 2.693, 23.224], [9.533, 5.986, 22.754], [4.058, 0.881, 21.38], [4.26, 5.968, 23.265], [9.268, 9.082, 17.66], [2.934, 1.077, 23.027], [5.133, 9.49, 15.014], [0.71, 8.584, 17.889], [9.219, 4.769, 13.218], [2.608, 8.166, 16.43], [4.544, 8.026, 18.047], [6.375, 1.944, 15.074], [9.452, 7.441, 16.195], [3.887, 2.871, 14.752], [2.063, 5.31, 15.8], [0.272, 8.631, 12.129], [4.043, 0.995, 13.32], [5.866, 0.284, 16.44], [9.605, 4.201, 17.132], [7.911, 5.917, 16.484], [6.435, 7.012, 15.405], [0.042, 5.181, 19.496], [4.537, 7.631, 15.917], [10.093, 0.053, 16.512], [2.49, 2.179, 12.266], [7.034, 8.605, 13.83], [2.744, 0.608, 15.295]]}, "notes_on_the_results": {"known_limit": "Where our DFT code holds a lanthanide's 4f shell in the core, it uses pslibrary's PAW files with an added f projector. That projector was set by agreement with VASP, so a repeat in VASP isn't wholly independent. "}, "run_times": ["melt and quench of 2 cells with the learned potential PET-MAD, 64 runs (164 atoms): 2,757 to 4,960 s each on 4 vCPUs (AMD EPYC, Intel Xeon).", "r²SCAN relaxation in our DFT code, 127 runs (164 atoms): 118 to 1,465 s each on 16 vCPUs (AMD EPYC, Intel Xeon).", "HSE06 single point in our DFT code, 4 runs (164 atoms): 840 to 1,235 s each on 16 vCPUs (Intel Xeon)."]}